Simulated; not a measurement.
{"formula": "Ag2TeSe2S", "space_group": "Cc", "property": "infrared spectrum", "method": {"name": "r²SCAN+rVV10, from the harmonic vibrations at Γ and the Born charges, with the response to a field in r²SCAN", "program": "dft", "known_error": "In our tests of r²SCAN on 200 measured infrared and Raman lines of 41 crystals, half of the frequencies were within 1.6% and nine in ten within 7%, soft ones worst, but no intensity was compared with a measurement."}, "notes": ["By symmetry, the optical modes are 16A′ + 17A″, seen in both Raman and infrared spectra.", "Only a few kinds of bond are examined in naming a mode's motion, so it may also stretch others.", "The lines are at their harmonic, transverse frequencies. Stability away from Γ wasn't calculated. Intensities are areas, averaged over directions and for a mole of the formula as it's written. A relative one has the largest as 100. Brackets give the direction of the field that is absorbed. Only the main shares of the kinetic energy are given.", "The values leave out spin–orbit coupling.", "The remaining notes are on the crystal's structure and ground state.", "r²SCAN+rVV10 puts Cu's and Ag's filled d levels too high, so such a compound's gap is typically 0.6 to 1.1 eV too narrow, and can close."], "caution": "The crystal's structure or ground state is in some doubt; see the notes after the results.", "structure": {"cell": {"a": 6.983, "b": 11.809, "c": 7.485, "beta": 113.1}, "sites": [["Ag", "4a", 0, 0.0753, 0], ["Ag", "4a", 0.0238, 0.2635, 0.5099], ["Te", "4a", 0.4996, 0.0958, 0.4971], ["Se", "4a", 0.2488, 0.3889, 0.8168], ["Se", "4a", 0.2507, 0.0569, 0.7851], ["S", "4a", 0.2896, 0.2554, 0.3453]], "relaxed_in": "r²SCAN+rVV10", "starting_structure": "a calculated one from the Open Quantum Materials Database"}, "values": {"infrared_active_lines": 33, "strongest_line_cm-1": 322, "its_intensity_km_per_mol": 322, "total_intensity_km_per_mol": 1323, "highest_polar_longitudinal_frequency_cm-1": 336, "lines": [{"frequency_cm-1": 34, "symmetry": "A″ (∥ b)", "relative_intensity": 0, "raman_active": true, "kinetic_energy": "Ag 75%"}, {"frequency_cm-1": 39, "symmetry": "A″ (∥ b)", "relative_intensity": 0, "raman_active": true, "kinetic_energy": "Ag 85%"}, {"frequency_cm-1": 40, "symmetry": "A′ (⊥ b)", "relative_intensity": 2, "raman_active": true, "kinetic_energy": "Ag 76%"}, {"frequency_cm-1": 44, "symmetry": "A′ (⊥ b)", "relative_intensity": 0, "raman_active": true, "kinetic_energy": "Ag 87%"}, {"frequency_cm-1": 45, "symmetry": "A′ (⊥ b)", "relative_intensity": 0, "raman_active": true, "kinetic_energy": "Ag 74%"}, {"frequency_cm-1": 48, "symmetry": "A″ (∥ b)", "relative_intensity": 0, "raman_active": true, "kinetic_energy": "Ag 89%"}, {"frequency_cm-1": 54, "symmetry": "A″ (∥ b)", "relative_intensity": 2, "raman_active": true, "kinetic_energy": "Ag 56%, Te 28%, Se 16%"}, {"frequency_cm-1": 57, "symmetry": "A′ (⊥ b)", "relative_intensity": 0, "raman_active": true, "kinetic_energy": "Ag 73%"}, {"frequency_cm-1": 63, "symmetry": "A″ (∥ b)", "relative_intensity": 4, "raman_active": true, "kinetic_energy": "Ag 59%, Se 22%, Te 16%"}, {"frequency_cm-1": 67, "symmetry": "A″ (∥ b)", "relative_intensity": 3, "raman_active": true, "kinetic_energy": "Ag 37%, Te 33%, Se 25%"}, {"frequency_cm-1": 71, "symmetry": "A′ (⊥ b)", "relative_intensity": 12, "raman_active": true, "kinetic_energy": "Ag 60%, Se 25%"}, {"frequency_cm-1": 84, "symmetry": "A′ (⊥ b)", "relative_intensity": 10, "raman_active": true, "kinetic_energy": "Te 56%, Se 17%, Ag 16%"}, {"frequency_cm-1": 85, "symmetry": "A″ (∥ b)", "relative_intensity": 1, "raman_active": true, "kinetic_energy": "Se 38%, Ag 32%, Te 26%"}, {"frequency_cm-1": 88, "symmetry": "A′ (⊥ b)", "relative_intensity": 5, "raman_active": true, "kinetic_energy": "Se 50%, Ag 30%, Te 20%"}, {"frequency_cm-1": 101, "symmetry": "A′ (⊥ b)", "relative_intensity": 16, "raman_active": true, "kinetic_energy": "Se 58%, Ag 23%"}, {"frequency_cm-1": 107, "symmetry": "A″ (∥ b)", "relative_intensity": 4, "raman_active": true, "kinetic_energy": "Te 47%, Se 25%"}, {"frequency_cm-1": 115, "symmetry": "A″ (∥ b)", "relative_intensity": 0, "raman_active": true, "kinetic_energy": "Se 74%"}, {"frequency_cm-1": 118, "symmetry": "A′ (⊥ b)", "relative_intensity": 22, "raman_active": true, "kinetic_energy": "Se 66%, Te 21%"}, {"frequency_cm-1": 122, "symmetry": "A″ (∥ b)", "relative_intensity": 0, "raman_active": true, "kinetic_energy": "Se 81%"}, {"frequency_cm-1": 133, "symmetry": "A′ (⊥ b)", "relative_intensity": 0, "raman_active": true, "kinetic_energy": "Se 86%"}, {"frequency_cm-1": 149, "symmetry": "A″ (∥ b)", "relative_intensity": 14, "raman_active": true, "kinetic_energy": "Se 66%, Ag 28%"}, {"frequency_cm-1": 159, "symmetry": "A″ (∥ b)", "relative_intensity": 9, "raman_active": true, "kinetic_energy": "Se 60%, Ag 32%"}, {"frequency_cm-1": 161, "symmetry": "A′ (⊥ b)", "relative_intensity": 41, "raman_active": true, "kinetic_energy": "Se 50%, Ag 28%"}, {"frequency_cm-1": 174, "symmetry": "A′ (⊥ b)", "relative_intensity": 57, "raman_active": true, "kinetic_energy": "Se 38%, S 29%, Te 19%"}, {"frequency_cm-1": 177, "symmetry": "A″ (∥ b)", "relative_intensity": 6, "raman_active": true, "kinetic_energy": "S 56%, Se 25%", "motion": "stretches Ag–S"}, {"frequency_cm-1": 179, "symmetry": "A″ (∥ b)", "relative_intensity": 15, "raman_active": true, "kinetic_energy": "Se 58%, Te 40%"}, {"frequency_cm-1": 191, "symmetry": "A′ (⊥ b)", "relative_intensity": 17, "raman_active": true, "kinetic_energy": "Se 38%, S 31%, Te 26%"}, {"frequency_cm-1": 193, "symmetry": "A′ (⊥ b)", "relative_intensity": 2, "raman_active": true, "kinetic_energy": "Se 56%, Te 29%"}, {"frequency_cm-1": 204, "symmetry": "A″ (∥ b)", "relative_intensity": 11, "raman_active": true, "kinetic_energy": "Se 51%, Te 27%, S 19%"}, {"frequency_cm-1": 221, "symmetry": "A′ (⊥ b)", "relative_intensity": 12, "raman_active": true, "kinetic_energy": "S 75%, Ag 17%", "motion": "stretches Ag–S"}, {"frequency_cm-1": 237, "symmetry": "A″ (∥ b)", "relative_intensity": 3, "raman_active": true, "kinetic_energy": "S 83%", "motion": "stretches Ag–S"}, {"frequency_cm-1": 318, "symmetry": "A′ (⊥ b)", "relative_intensity": 41, "raman_active": true, "kinetic_energy": "S 85%", "motion": "stretches Te–S"}, {"frequency_cm-1": 322, "symmetry": "A″ (∥ b)", "relative_intensity": 100, "raman_active": true, "kinetic_energy": "S 82%, Te 16%", "motion": "stretches Te–S"}]}, "ground_state": {"method": "r²SCAN+rVV10", "program": "dft", "energy_above_hull_meV_per_atom": 3, "magnetic_order": "none"}, "notes_on_the_results": {"notes": ["The Born charges, as means over directions and each element's atoms, are 1.27 for Ag, 3.67 for Te, −2.06 for Se and −2.10 for S. A line's dipole needn't follow from the mean Born charges, since their principal values run from 0.92 to 1.53 for Ag, from 2.40 to 4.76 for Te, from −2.88 to −1.29 for Se and from −3.87 to −0.93 for S.", "The remaining notes are on the crystal's structure and ground state.", "The crystal's relaxation moved far from the starting structure."]}, "run_times": {"this_property": ["r²SCAN+rVV10 finite-difference Γ-point phonons with their ground state (12 atoms, 135 k-points): 5.6 min on 16 vCPUs (AMD EPYC).", "r²SCAN DFPT permittivity and Born charges with their ground state (12 atoms, 135 k-points, further k-points of its own for the field's response): 2.6 min on 16 vCPUs (AMD EPYC).", "Together these used 2.2 vCPU-hours."]}}